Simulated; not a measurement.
{"formula": "ScHfRhZn", "space_group": "P4mm", "property": "orbital make-up of the electronic states", "method": {"name": "r²SCAN, with Löwdin's projections of the states", "program": "our DFT code", "known_error": "In our tests on 61 crystals, our DFT code and VASP agreed within 0.05 eV on a centre and 1 point on a share nine times in ten, but another choice of orbitals often changes a share by 10 to 60% of itself, and typically moves a centre by 0.1 eV, or by 0.3 for an early metal's d and 0.7 for a metal's p."}, "notes": ["Our DFT code projects the states on free atoms' orbitals, made orthogonal by Löwdin's method, and our own script averages over energy, so counts and shares are approximate.", "A shell's centre is the mean energy of the middle 80% of its filled states, over all its element's atoms, and its marks are the means around their 10% and 90% points. Its count includes its share of the bonds, so a formally empty shell has one too.", "In our tests against measurement (in arXiv:1505.05245 and arXiv:2007.11150), r²SCAN put the d states of Zn and Cd 1.6 to 3.2 eV too high.", "Energies are from the Fermi level, and states are counted down to −12 eV, or −17 for Sc 3d, Hf 5d and Zn 3d. A shell may have gaps between its marks, so its centre is a mean and needn't be a level. Weight in a distant band can pull a mark far out, and the centre too.", "Densities of states are of both spins, and are converged to about 5%, except beside narrow peaks and in dips. Those at the Fermi level are averaged over about 0.1 eV, so beside a steep edge they take in its tail.", "The rest of the states lies in shells that aren't named, such as most elements' outer s, or in no orbital, as between the atoms. Most metals' empty p shells aren't projected on, so their neighbours' counts and shares take in part of that weight.", "The d shell of Sc is wide enough to take in part of the neighbours' states, so its weight in the filled states and at the Fermi level can be too high.", "These states are calculated without spin–orbit coupling, which would split Hf 5d."], "structure": {"cell": {"a": 3.259, "c": 6.611}, "sites": [["Sc", "1a", 0, 0, 0], ["Hf", "1a", 0, 0, 0.4879], ["Rh", "1b", 0.5, 0.5, 0.2557], ["Zn", "1b", 0.5, 0.5, 0.742]], "relaxed_in": "r²SCAN", "starting_structure": "a calculated one from the Alexandria database"}, "values": {"filled_shells": {"Sc 3d": {"electrons_per_atom": 1.9, "centre_eV": -2.04, "lower_mark_eV": -4.5, "upper_mark_eV": -0.3}, "Hf 5d": {"electrons_per_atom": 3.2, "centre_eV": -2.51, "lower_mark_eV": -5.0, "upper_mark_eV": -0.3}, "Rh 4d": {"electrons_per_atom": 8.3, "centre_eV": -3.11, "lower_mark_eV": -4.2, "upper_mark_eV": -1.7}, "Zn 3d": {"electrons_per_atom": 9.9, "centre_eV": -7.33, "lower_mark_eV": -7.5, "upper_mark_eV": -7.2}}, "states_at_the_fermi_level_per_eV_per_atom": 0.75, "mean_states_per_eV_per_atom_in_ranges_from_the_fermi_level": {"−1.5 to 0 eV": 0.61, "−0.3 to 0 eV": 0.75, "0 to 0.3 eV": 0.57, "0 to 1.5 eV": 0.83}, "shares_at_the_fermi_level_percent": {"Hf 5d": 35, "Rh 4d": 23, "Sc 3d": 23, "Zn 3d": 1, "the rest": 17}, "states_at_the_fermi_level_per_eV_per_atom_of_its_element": {"Sc 3d": 0.7, "Hf 5d": 1.06, "Rh 4d": 0.7, "Zn 3d": 0.024}}, "ground_state": {"method": "r²SCAN", "program": "our DFT code", "energy_above_hull_meV_per_atom": 33, "magnetic_order": "none"}, "notes_on_the_results": {"notes": ["Within 1.5 eV of the Fermi level the density of states, per eV and atom and averaged over about 0.1 eV, is highest (1.20) at +1.10 eV. Within 1.5 eV of the Fermi level it is lowest (0.41) at the lower end of that range."]}, "run_times": {"this_property": ["Our DFT code, r²SCAN single point with density of states (4 atoms, 726 k-points, 4,000-point k-mesh for the density of states): 40 s on 4 vCPUs (AMD EPYC)."]}}